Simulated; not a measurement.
{"formula": "CaAg4Au8", "space_group": "I4/mmm", "property": "plasma frequency and Fermi velocity", "method": {"name": "r²SCAN", "program": "The DFT code and BoltzTraP2 26.3.1", "known_error": "In our tests on 28 metals, its plasma frequencies missed the measured ones by 13% in the median and were mostly too high, most of all in the magnets Fe and FeSn, at 1.7 and 2.6 times the measured."}, "notes": ["BoltzTraP2 interpolated the bands from 574 irreducible k-points. The sums over the Fermi surface are at 300 K, without spin–orbit coupling. The plasma frequency is Drude's, unscreened. All electrons are taken to have one mean free path λ, which isn't calculated. Correlations that make electrons heavier are left out."], "structure": {"cell": {"a": 9.396, "c": 5.6}, "sites": [["Ca", "2a", 0, 0, 0], ["Ag", "8f", 0.25, 0.25, 0.25], ["Au", "8i", 0.3453, 0, 0], ["Au", "8j", 0.2842, 0.5, 0]], "relaxed_in": "r²SCAN", "starting_structure": "a calculated one from the Alexandria database"}, "values": {"plasma_frequency_eV": 5.41, "rms_fermi_velocity_1e5_m_per_s": 9.27, "resistivity_times_mean_free_path_1e-16_ohm_m2": 16.5, "lowest_plasma_frequency_eV": 5.39, "highest_plasma_frequency_eV": 5.44, "resistivity_times_mean_free_path_along_best_axis_1e-16_ohm_m2": 16.4, "resistivity_times_mean_free_path_along_worst_axis_1e-16_ohm_m2": 16.6}, "ground_state": {"method": "r²SCAN", "program": "dft", "energy_above_hull_meV_per_atom": 71, "magnetic_order": "none"}, "notes_on_the_results": {"notes": ["The plasma frequency is 5.39 eV in the ab plane and 5.44 along c, with a root mean square of 5.41. On their own k-mesh, these sums have 0.25 states per eV and atom at the Fermi level.", "The resistivity times λ is 16.6 × 10⁻¹⁶ Ω m² in the ab plane and 16.4 along c, with a harmonic mean of 16.5."]}, "run_times": {"this_property": ["r²SCAN single point with band energies (13 atoms, 180 k-points, bands at 42 k-points): 45 s on 4 vCPUs (Intel Xeon).", "r²SCAN single point with band energies, 6 runs (13 atoms, 180 k-points): from 18 s (bands at 236 k-points) to 59 s (bands at 574 k-points) on 16 vCPUs, summing to 3.5 min.", "BoltzTraP2, band interpolation and Boltzmann transport, 4 runs (13 atoms, 5 bands): from 7 s (42 irreducible k-points) to 15 s (574 irreducible k-points) on 4 vCPUs (Intel Xeon), summing to 44 s.", "Together these used 63 vCPU-minutes."]}}